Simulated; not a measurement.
{"formula": "Rb2(H3PO4)(SeO4)", "space_group": "Pc", "property": "Seebeck coefficient against doping and temperature", "of": {"carriers": "holes"}, "method": {"name": "Boltzmann equation at a constant relaxation time, on r²SCAN's bands with spin–orbit coupling", "program": "The DFT code and BoltzTraP2 26.3.1", "known_error": "In our only tests with gaps over 1 eV in r²SCAN, on three oxides and TiCoSb, whose gaps reach 2.2 eV, it fell short of all 14 measured coefficients, typically by a third."}, "notes": ["BoltzTraP2 interpolated the bands from 78 k-points that symmetry leaves distinct, and misses further points near the edges by about 1 meV.", "Each mass is that of one parabolic band with as many holes and the same conductivity or Seebeck coefficient.", "While one sign of carrier conducts, the coefficient depends on how the relaxation time changes with energy, and not on its length. The second set of values has scattering in proportion to the density of states, which in doped crystals missed measurements by more, nearly always falling short, and sometimes had the wrong sign.", "Doping only moves the Fermi level in the static crystal's bands, which is crude at 10²¹ per cm³. Phonon drag and polarons are left out, and whether the crystal can be so doped or so heated isn't calculated.", "The remaining notes are on the crystal's structure and ground state.", "The gap in r²SCAN is typically 20 to 30% too narrow, by our tests."], "caution": "Some of these results are doubtful; see the notes after them.", "structure": {"cell": {"a": 7.478, "b": 7.7, "c": 9.683, "beta": 128.17}, "sites": [["Rb", "2a", 0, 0.0689, 0], ["Rb", "2a", 0.2165, 0.4373, 0.436], ["H", "2a", 0.5089, 0.3417, 0.8344], ["H", "2a", 0.6421, 0.2626, 0.2519], ["H", "2a", 0.7306, 0.2267, 0.6061], ["P", "2a", 0.762, 0.4449, 0.4727], ["Se", "2a", 0.469, 0.0626, 0.9695], ["O", "2a", 0.2641, 0.0791, 0.3829], ["O", "2a", 0.4327, 0.2181, 0.0687], ["O", "2a", 0.4662, 0.1527, 0.8125], ["O", "2a", 0.5202, 0.4756, 0.8333], ["O", "2a", 0.7202, 0.0285, 0.6138], ["O", "2a", 0.7846, 0.2935, 0.3761], ["O", "2a", 0.7589, 0.3571, 0.618], ["O", "2a", 0.9509, 0.4282, 0.0537]], "relaxed_in": "r²SCAN", "starting_structure": "a calculated one from the Materials Project"}, "values": {"net_doping_per_cm3": [1e+18, 1e+19, 1e+20, 1e+21], "seebeck_coefficient_microvolt_per_K": {"300 K": [732, 534, 335, 137], "600 K": [790, 591, 393, 194], "900 K": [823, 624, 426, 227]}, "seebeck_coefficient_with_scattering_by_density_of_states_microvolt_per_K": {"300 K": [696, 498, 300, 103], "600 K": [761, 563, 364, 165], "900 K": [801, 602, 404, 204]}, "seebeck_coefficient_by_axis_microvolt_per_K": {"best conducting": {"300 K": [728, 530, 331, 133], "600 K": [783, 585, 386, 187], "900 K": [817, 619, 420, 221]}, "second": {"300 K": [740, 541, 342, 142], "600 K": [794, 596, 397, 197], "900 K": [826, 627, 429, 229]}, "third": {"300 K": [726, 528, 334, 184], "600 K": [849, 650, 453, 261], "900 K": [875, 677, 478, 280]}}, "conductivity_over_relaxation_time_1e18_per_ohm_m_s": {"300 K": [0.0026, 0.026, 0.25, 2.1], "600 K": [0.0013, 0.013, 0.13, 1.1], "900 K": [0.00076, 0.0076, 0.075, 0.68]}, "conductivity_over_relaxation_time_by_axis_1e18_per_ohm_m_s": {"best conducting": {"300 K": [0.0047, 0.047, 0.46, 3.9], "600 K": [0.0022, 0.022, 0.22, 1.9], "900 K": [0.0013, 0.013, 0.13, 1.2]}, "second": {"300 K": [0.0028, 0.028, 0.27, 2.4], "600 K": [0.0014, 0.014, 0.14, 1.3], "900 K": [0.00087, 0.0087, 0.086, 0.79]}, "third": {"300 K": [0.00018, 0.0018, 0.017, 0.13], "600 K": [0.00012, 0.0012, 0.012, 0.11], "900 K": [9.2e-05, 0.00092, 0.0092, 0.089]}}, "fermi_level_below_the_valence_band_top_eV": {"300 K": [-0.17, -0.11, -0.05, 0.02], "600 K": [-0.4, -0.28, -0.16, -0.04], "900 K": [-0.65, -0.47, -0.29, -0.11]}, "conductivity_mass_in_electron_masses": {"300 K": [11, 11, 11, 13], "600 K": [22, 22, 23, 26], "900 K": [37, 37, 38, 41]}, "seebeck_mass_in_electron_masses": {"300 K": [6.4, 6.3, 6.3, 5.4], "600 K": [5.0, 4.9, 4.9, 4.5], "900 K": [4.3, 4.3, 4.2, 4.0]}, "highest_power_factor_over_relaxation_time_1e10_W_per_m_K2_s": {"300 K": 4.5, "600 K": 4.1, "900 K": 3.5}, "doping_at_that_power_factor_per_cm3": {"300 K": 5e+20, "600 K": 1e+21, "900 K": 1e+21}, "seebeck_coefficient_at_that_power_factor_microvolt_per_K": {"300 K": 190, "600 K": 197, "900 K": 227}, "gap_of_these_bands_eV": 5.14}, "ground_state": {"method": "r²SCAN", "program": "dft", "energy_above_hull_meV_per_atom": 0, "magnetic_order": "none"}, "notes_on_the_results": {"notes": ["The holes are so heavy that they may hop rather than move in bands, which the calculation assumes.", "The bands have a gap of 5.14 eV, against a gap of 5.13 eV without spin–orbit coupling.", "Within 0.3 eV of their top, the valence bands have maxima at the zone-boundary point k = (0.5, 0, 0) (one valley), at the zone-boundary point k = (0, 0.5, 0) (one valley, 0.08 eV lower), at Γ (one valley, 0.14 eV lower), at the zone-boundary point k = (0, 0.5, 0.5) (one valley, 0.14 eV lower) and further off at other points. Here k is in the reciprocal axes of the conventional cell. Valleys with a barrier of under 15 meV between them count as one.", "The values without an axis are for grains of all orientations side by side. In so low a symmetry the axes are the conductivity's principal ones, which are found anew at each doping and temperature. It can conduct under 5% as well along the third as it does at best, so the coefficient there is of little use.", "The highest power factor is sought among the dopings of 10¹⁷ to 10²¹ per cm³ that give the coefficient the carriers' own sign, and leave the Fermi level within 0.5 eV of the gap. At 900 K it is still rising at one of those limits.", "The remaining notes are on the crystal's structure and ground state.", "Learned potentials relaxed some other structures of this formula and put them higher, and DFT didn't calculate them, so one may still be lower."]}, "run_times": {"this_property": ["r²SCAN+SOC single point with band energies, 3 runs (30 atoms, 3×3×3 k-mesh): from 23 s (bands at 5 k-points) to 1.8 min (bands at 81 k-points) on 16 vCPUs (AMD EPYC), summing to 3.0 min.", "BoltzTraP2, band interpolation and Boltzmann transport (30 atoms, 34 bands, 78 irreducible k-points): 8 s on 4 vCPUs (AMD EPYC).", "BoltzTraP2, band interpolation and search for valleys (30 atoms, 34 bands, 78 irreducible k-points): 3 s on 4 vCPUs (AMD EPYC).", "Together these used 48 vCPU-minutes."]}}